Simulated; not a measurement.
{"formula": "LiNpMo2O8", "space_group": "C2", "property": "Bader charges", "method": {"name": "r²SCAN+U (U = 1 eV on Np and 2.7 eV on Mo), with Bader's analysis of the density", "program": "our DFT code", "known_error": "In our tests on over 100 crystals, our DFT code's and VASP's mean charges of an element differed by 0.01 e in the median, and by about 0.3 e at most, in perchlorates, where our DFT code's match a calculation with all the electrons."}, "notes": ["Sites are numbered by element in the order of the structure's list, and are given only where an element's atoms differ by 0.05 e or more.", "A Bader charge is not an oxidation state: in a salt it's usually smaller, and in an alloy it also counts how the atoms share the space.", "Our own script averages the atoms' charges, and gives any maximum of the density on a bond between two like atoms of a non-metal or metalloid to those atoms.", "The values leave out spin–orbit coupling.", "The remaining notes are on the crystal's structure and ground state.", "The ground state's moments on neptunium are the spins alone, without the orbital moments that spin–orbit coupling brings. The real moments on neptunium, and their order, may be quite different, or they may vanish.", "An order of f orbitals can distort a crystal far more here than it really does.", "With spin–orbit coupling a gap in r²SCAN+U is usually too narrow, so it needn't be nearer the real one than the gap without.", "r²SCAN+U can choose the wrong magnetic order, or give one to a crystal that really has none."], "caution": "The crystal's structure or ground state is in some doubt; see the notes after the results.", "structure": {"cell": {"a": 7.402, "b": 11.432, "c": 5.186, "beta": 133.87}, "sites": [["Li", "2a", 0, 0, 0], ["Np", "2b", 0, 0.7099, 0.5], ["Mo", "2a", 0, 0.4553, 0], ["Mo", "2b", 0, 0.1997, 0.5], ["O", "4c", 0.1512, 0.5426, 0.9107], ["O", "4c", 0.1528, 0.1178, 0.4015], ["O", "4c", 0.233, 0.3681, 0.3809], ["O", "4c", 0.2357, 0.2835, 0.8858]], "relaxed_in": "r²SCAN+U (U = 1 eV on Np and 2.7 eV on Mo)", "starting_structure": "a calculated one from the Open Quantum Materials Database"}, "values": {"mean_charges_e": {"Li": 0.93, "Np": 2.34, "Mo": 2.79, "O": -1.11}, "charges_of_unlike_sites_e": {"O1": -1.12, "O2": -1.15, "O3": -1.09, "O4": -1.07}, "mean_basin_volumes_Å3": {"Li": 4.0, "Np": 17.6, "Mo": 9.7, "O": 14.7}}, "ground_state": {"method": "r²SCAN+U", "program": "our DFT code", "energy_above_hull_meV_per_atom": 36, "magnetic_order": "ferromagnetic"}, "notes_on_the_results": {"notes": ["The remaining notes are on the crystal's structure and ground state.", "The crystal's relaxation moved far from the starting structure.", "The crystal's relaxation began in space group I-4 with 12 atoms in the primitive cell, and didn't keep that symmetry."]}, "run_times": {"this_property": ["Our DFT code, r²SCAN+U single point with Bader charges (12 atoms, 384 k-points, spin-polarised): 40 s on 16 vCPUs (AMD EPYC)."]}}